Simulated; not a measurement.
{"material": "amorphous SiO₂/largely crystalline HfO₂ with an oxide layer of 50% Sn and 50% Sr", "family": "dipole layers between amorphous silica and largely crystalline hafnia", "design": {"dopant": "Sr", "codopant": "Sn", "share": 50}, "added_cations_1e14_per_cm2": {"Sn": 3.63, "Sr": 3.63}, "method": "Learned potentials made this structure. NEP89 quenched the two films, and PET-MAD relaxed them, and then, with every mass set to 25 u, melted the middle of the stack at 5000 K, held it at 3200 K for 4.5 ps, cooled it to 1400 K in 9 ps and then to 100 K, and relaxed it. r²SCAN at 500 eV (PAW, Γ point, dipole correction) then relaxed it for up to 12 steps, towards 0.12 eV/Å. Atoms tagged 0 stayed where the potentials put them, and those tagged 2 moved as one body. The undoped stacks' and crystalline oxides' values were calculated beforehand in the DFT code, with the same PAW files. A threshold shift is the vacuum step of a blank, which is the same stack with a layer of HfO₂, less this stack's.", "check_against_measurements": "This method missed its check: for six elements, differences between mean shifts were 0.32 V off, where 0.25 was allowed and predicting no change gives 0.44. That supports a large change's direction, and not its size. The other quantities are unchecked. No measured shift was compared for Sn. Measured with Sr alone, in other stacks: the most negative of five caps of unknown dose (Kirsch et al., Applied Physics Letters, 2008), whose shifts were 0.25 to 0.6 V in size (Sivasubramani et al., VLSI Symposium 2007).", "limits": "There is no silicon channel, gate metal or fixed charge, and the layer was put at the interface by hand. The potentials have no explicit long-range electrostatics. PET-MAD's energies favour large dipoles more than r²SCAN's do, so it probably exaggerates differences between layers. The slab's free faces can set its gap. The melt's height is fixed by an assumed volume for each oxide, which the added thickness mostly repeats.", "note": "This is one small glass. Its step scatters from glass to glass by 0.6 to 1.2 V, depending on the layer, so only the mean of many is a prediction. A state's shares are as the DFT code divides it among the atoms, and another division would give other shares.", "zero_of_the_shifts": "The blank only adds HfO₂ to HfO₂, which should shift nothing, yet its vacuum step lies 0.26 ± 0.05 V from that of the stack with no layer, for an unknown cause. So the zero of these shifts is unsure by about that much, and those from the blank were mostly more negative than the measured ones.", "threshold_shift_of_all_cells_V": {"mean": -0.624, "standard_error": 0.077, "cells": 123, "mean_from_the_stack_with_no_layer": -0.378}, "r2SCAN": {"vacuum_step_hafnia_less_silica_eV": -0.104, "slab_gap_eV": 3.361, "highest_filled_state_shares": {"O": 0.94, "Si": 0.03, "Hf": 0.03, "Sr": 0.0, "Sn": 0.0}, "lowest_empty_state_shares": {"O": 0.6, "Si": 0.04, "Hf": 0.04, "Sr": 0.02, "Sn": 0.3}, "threshold_shift_V": -1.672, "largest_force_left_eV_per_angstrom": 0.1, "dopants": {"Sn": {"effective_coordination_number": 5.1, "oxygen_bond_angstrom": 2.025, "share_of_its_oxygens_on_Si": 0.44, "share_of_its_oxygens_on_Hf": 0.44}, "Sr": {"effective_coordination_number": 5.87, "oxygen_bond_angstrom": 2.58, "share_of_its_oxygens_on_Si": 0.64, "share_of_its_oxygens_on_Hf": 0.56}}, "Si_O_Si_bridges": 39, "oxygens_on_one_Si": 18, "O_O_bonds": 0}, "structure_from_the_learned_potentials": {"cell_angstrom": [10.5, 10.5, 29.0], "elements": "O O Si O Si Si Si O O O O Si O O O O O O O Si O Si O Si O Si Si O O Si O Si O O O O O Si O O Si O Si Si O O Si O O O O Si Si O O O Si O Si O O O O O O O O Si O Si Si O O O O O Hf O O Hf Hf Hf O O Hf O O O O O Hf O O Hf Hf Hf Hf O O O O O Hf O Hf O O O Hf O O O O O O O Hf Hf Hf Hf Hf O Hf Hf O O O O O O Hf O O Hf O O O Hf O O Hf O O O O O O Sr O O O O O Sr Sn Sn O O O Sr Sn Sn Sr O", "tags": "10101110010010010110101010010010010000111011101000000100111001110110001011212111111121122221121212111121122121122222111111212111111121111221111111111111111111111111", "positions_angstrom": [[3.484, 1.339, 9.863], [4.858, 1.587, 7.498], [4.968, 6.839, 9.418], [4.294, 5.002, 6.576], [0.198, 2.934, 11.727], [3.071, 2.186, 11.225], [3.893, 5.164, 11.723], [9.667, 4.363, 5.98], [8.791, 8.791, 8.124], [1.456, 2.024, 11.161], [9.619, 6.216, 7.644], [8.195, 3.984, 6.601], [3.932, 6.083, 10.386], [8.882, 0.385, 5.029], [7.023, 5.058, 6.245], [9.723, 3.113, 10.44], [2.601, 3.229, 5.764], [4.864, 3.498, 14.622], [7.315, 2.236, 10.219], [2.325, 1.642, 5.865], [7.598, 1.359, 14.927], [7.65, 1.052, 5.875], [5.358, 5.028, 12.316], [9.894, 7.629, 8.38], [3.937, 1.551, 12.412], [5.708, 5.776, 6.833], [1.197, 8.036, 6.104], [10.108, 9.231, 11.563], [0.794, 8.129, 7.702], [0.125, 5.529, 6.55], [5.889, 7.803, 10.362], [8.999, 10.402, 8.129], [2.305, 1.253, 7.468], [0.682, 4.41, 12.107], [0.942, 1.291, 5.122], [7.701, 0.554, 7.427], [5.988, 5.991, 8.42], [3.509, 1.893, 8.375], [6.646, 10.253, 10.22], [8.478, 7.125, 12.064], [1.191, 5.64, 13.014], [0.524, 9.231, 5.252], [5.598, 9.299, 11.03], [6.059, 4.353, 15.42], [1.524, 2.976, 15.947], [8.339, 3.732, 8.198], [7.492, 0.368, 16.13], [3.242, 3.494, 8.384], [4.696, 9.592, 6.941], [5.389, 7.23, 6.171], [7.774, 2.646, 5.822], [4.857, 0.524, 6.24], [4.173, 8.086, 6.849], [7.697, 4.743, 10.881], [3.883, 7.493, 8.342], [3.593, 0.827, 5.256], [8.24, 3.581, 9.903], [2.818, 5.675, 12.834], [9.881, 7.643, 11.535], [1.544, 5.079, 7.21], [6.196, 0.616, 5.341], [10.256, 2.153, 13.073], [0.621, 5.433, 14.512], [10.187, 7.351, 9.928], [0.556, 6.672, 5.483], [9.181, 0.429, 9.617], [0.63, 6.99, 12.333], [10.387, 0.167, 5.609], [2.803, 8.039, 5.988], [2.924, 4.26, 6.979], [7.899, 0.738, 10.61], [10.269, 0.291, 7.219], [5.178, 2.77, 20.519], [8.613, 0.907, 21.093], [6.213, 4.455, 22.147], [6.175, 4.612, 18.73], [1.938, 6.201, 23.124], [5.233, 6.291, 20.508], [3.13, 7.882, 19.373], [1.77, 6.159, 19.488], [0.424, 6.263, 16.34], [5.55, 7.87, 15.54], [6.768, 0.912, 17.553], [8.577, 8.087, 21.2], [9.623, 0.953, 22.902], [3.883, 8.584, 14.433], [8.141, 6.269, 19.55], [6.211, 0.955, 22.155], [8.409, 2.702, 23.249], [3.268, 7.953, 23.086], [7.101, 6.207, 21.529], [5.73, 9.776, 12.603], [0.374, 4.74, 19.595], [1.938, 9.699, 23.128], [4.162, 7.958, 21.259], [7.102, 2.704, 21.53], [8.765, 0.942, 18.948], [8.407, 6.197, 23.244], [9.608, 7.743, 17.186], [4.236, 9.194, 16.926], [6.704, 3.419, 16.558], [6.778, 9.413, 16.054], [9.625, 4.453, 22.889], [5.884, 7.634, 17.899], [5.742, 2.647, 18.292], [3.264, 0.951, 23.075], [0.186, 2.695, 22.186], [7.53, 9.572, 19.323], [7.101, 9.705, 21.532], [8.569, 4.355, 21.154], [2.773, 6.197, 21.327], [8.407, 9.699, 23.255], [0.186, 6.2, 22.188], [0.185, 9.699, 22.197], [6.211, 7.955, 22.156], [0.898, 4.448, 23.962], [4.204, 4.434, 21.271], [3.872, 1.036, 20.925], [10.316, 0.033, 13.123], [9.018, 4.36, 19.004], [4.922, 5.941, 18.321], [1.804, 10.072, 12.537], [9.623, 7.953, 22.898], [9.039, 8.042, 19.161], [3.266, 4.455, 23.074], [1.244, 8.0, 15.582], [2.246, 0.869, 19.72], [2.753, 9.58, 21.281], [3.687, 0.667, 14.913], [6.433, 7.165, 13.999], [5.607, 9.695, 18.337], [5.214, 9.523, 20.443], [0.898, 0.953, 23.971], [10.238, 9.372, 16.035], [1.945, 5.978, 17.498], [3.434, 4.825, 19.334], [2.815, 2.822, 21.276], [1.937, 2.7, 23.122], [0.897, 7.947, 23.969], [10.108, 9.98, 19.281], [1.602, 9.523, 19.385], [4.032, 2.943, 17.305], [7.573, 2.611, 19.487], [9.833, 2.494, 18.357], [1.498, 9.853, 17.428], [4.736, 0.908, 18.963], [9.553, 4.971, 17.122], [6.404, 2.085, 13.016], [7.239, 4.51, 14.231], [8.367, 0.695, 12.118], [8.981, 0.264, 16.88], [3.429, 3.727, 11.153], [5.366, 5.736, 16.127], [9.595, 3.004, 15.508], [7.116, 5.844, 12.634], [3.734, 10.072, 12.977], [0.472, 7.692, 19.683], [3.964, 9.4, 10.93], [9.282, 9.382, 14.355], [1.789, 2.907, 18.523], [2.641, 9.573, 15.792], [3.334, 2.566, 15.492], [1.704, 9.615, 10.165], [0.949, 0.116, 14.967]]}, "structure_after_r2SCAN": {"cell_angstrom": [10.5, 10.5, 29.0], "elements": "O O Si O Si Si Si O O O O Si O O O O O O O Si O Si O Si O Si Si O O Si O Si O O O O O Si O O Si O Si Si O O Si O O O O Si Si O O O Si O Si O O O O O O O O Si O Si Si O O O O O Hf O O Hf Hf Hf O O Hf O O O O O Hf O O Hf Hf Hf Hf O O O O O Hf O Hf O O O Hf O O O O O O O Hf Hf Hf Hf Hf O Hf Hf O O O O O O Hf O O Hf O O O Hf O O Hf O O O O O O Sr O O O O O Sr Sn Sn O O O Sr Sn Sn Sr O", "tags": "10101110010010010110101010010010010000111011101000000100111001110110001011212111111121122221121212111121122121122222111111212111111121111221111111111111111111111111", "positions_angstrom": [[3.542, 1.305, 9.843], [4.858, 1.587, 7.498], [4.988, 6.843, 9.42], [4.294, 5.002, 6.576], [0.263, 2.953, 11.64], [3.117, 2.165, 11.187], [3.972, 5.112, 11.685], [9.667, 4.363, 5.98], [8.791, 8.791, 8.124], [1.508, 2.035, 11.086], [9.619, 6.216, 7.644], [8.195, 3.984, 6.601], [3.947, 6.105, 10.394], [8.882, 0.385, 5.029], [7.023, 5.058, 6.245], [9.759, 3.086, 10.374], [2.601, 3.229, 5.764], [4.972, 3.423, 14.488], [7.35, 2.227, 10.223], [2.325, 1.642, 5.865], [7.725, 1.275, 14.786], [7.65, 1.052, 5.875], [5.46, 4.967, 12.197], [9.894, 7.629, 8.38], [3.97, 1.546, 12.39], [5.708, 5.776, 6.833], [1.197, 8.036, 6.104], [10.195, 9.209, 11.488], [0.794, 8.129, 7.702], [0.125, 5.529, 6.55], [5.974, 7.771, 10.338], [8.999, 10.402, 8.129], [2.305, 1.253, 7.468], [0.746, 4.452, 11.925], [0.942, 1.291, 5.122], [7.701, 0.554, 7.427], [5.988, 5.991, 8.42], [3.509, 1.893, 8.375], [6.762, 10.213, 10.159], [8.672, 7.016, 12.115], [1.281, 5.616, 12.904], [0.524, 9.231, 5.252], [5.704, 9.284, 10.98], [6.165, 4.263, 15.297], [1.635, 2.947, 15.756], [8.339, 3.732, 8.198], [7.597, 0.262, 15.968], [3.242, 3.494, 8.384], [4.696, 9.592, 6.941], [5.389, 7.23, 6.171], [7.774, 2.646, 5.822], [4.857, 0.524, 6.24], [4.173, 8.086, 6.849], [7.774, 4.762, 10.815], [3.883, 7.493, 8.342], [3.593, 0.827, 5.256], [8.277, 3.564, 9.876], [2.914, 5.569, 12.833], [10.004, 7.619, 11.518], [1.544, 5.079, 7.21], [6.196, 0.616, 5.341], [10.333, 2.187, 12.994], [0.619, 5.372, 14.349], [10.232, 7.317, 9.902], [0.556, 6.672, 5.483], [9.245, 0.458, 9.586], [0.84, 7.02, 12.228], [10.387, 0.167, 5.609], [2.803, 8.039, 5.988], [2.924, 4.26, 6.979], [7.973, 0.733, 10.582], [10.269, 0.291, 7.219], [5.303, 2.642, 20.334], [8.742, 0.785, 20.908], [6.342, 4.326, 21.961], [6.299, 4.495, 18.57], [2.067, 6.072, 22.938], [5.364, 6.167, 20.33], [3.252, 7.746, 19.191], [1.89, 6.029, 19.314], [0.507, 6.173, 16.186], [5.63, 7.775, 15.424], [6.86, 0.804, 17.374], [8.702, 7.968, 21.016], [9.752, 0.824, 22.716], [3.965, 8.506, 14.275], [8.263, 6.153, 19.375], [6.34, 0.826, 21.968], [8.538, 2.574, 23.062], [3.396, 7.824, 22.899], [7.23, 6.078, 21.343], [5.823, 9.814, 12.529], [0.484, 4.613, 19.413], [2.067, 9.57, 22.941], [4.29, 7.828, 21.081], [7.23, 2.575, 21.343], [8.889, 0.826, 18.775], [8.536, 6.068, 23.058], [9.704, 7.647, 17.001], [4.337, 9.042, 16.77], [6.828, 3.318, 16.409], [6.869, 9.317, 15.882], [9.754, 4.324, 22.703], [6.022, 7.523, 17.712], [5.849, 2.531, 18.123], [3.392, 0.822, 22.889], [0.315, 2.566, 21.999], [7.653, 9.46, 19.135], [7.23, 9.576, 21.346], [8.691, 4.23, 20.967], [2.907, 6.065, 21.146], [8.535, 9.57, 23.068], [0.314, 6.071, 22.002], [0.314, 9.57, 22.011], [6.339, 7.826, 21.97], [1.027, 4.319, 23.775], [4.33, 4.306, 21.09], [3.988, 0.917, 20.746], [10.426, 0.04, 13.024], [9.121, 4.235, 18.831], [5.054, 5.833, 18.171], [1.908, 10.07, 12.402], [9.752, 7.824, 22.711], [9.157, 7.929, 18.981], [3.394, 4.326, 22.887], [1.352, 7.904, 15.409], [2.349, 0.746, 19.553], [2.887, 9.45, 21.098], [3.79, 0.578, 14.83], [6.481, 7.125, 13.836], [5.731, 9.587, 18.166], [5.345, 9.387, 20.256], [1.026, 0.824, 23.785], [10.353, 9.277, 15.88], [2.029, 5.867, 17.324], [3.555, 4.705, 19.145], [2.942, 2.698, 21.092], [2.066, 2.571, 22.936], [1.026, 7.818, 23.783], [10.228, 9.862, 19.112], [1.714, 9.393, 19.242], [4.141, 2.823, 17.14], [7.692, 2.478, 19.308], [9.94, 2.376, 18.142], [1.61, 9.742, 17.282], [4.84, 0.782, 18.784], [9.645, 4.886, 16.968], [6.486, 2.048, 12.936], [7.347, 4.451, 14.121], [8.461, 0.679, 12.074], [9.075, 0.132, 16.727], [3.51, 3.696, 11.079], [5.466, 5.634, 15.983], [9.673, 2.936, 15.388], [7.209, 5.791, 12.557], [3.823, 10.051, 12.901], [0.58, 7.555, 19.499], [4.079, 9.372, 10.851], [9.4, 9.338, 14.2], [1.893, 2.784, 18.347], [2.741, 9.458, 15.661], [3.433, 2.491, 15.33], [1.827, 9.391, 10.101], [1.06, 0.063, 14.841]]}, "run_times": ["melt and quench of 2 cells with the learned potential PET-MAD, 64 runs (164 atoms): 2,154 to 6,388 s each on 4 vCPUs (AMD EPYC, Intel Xeon).", "r²SCAN relaxation, 127 runs (164 atoms): 113 to 1,072 s each on 16 vCPUs (AMD EPYC, Intel Xeon).", "HSE06 single point, 3 runs (164 atoms): 432 to 1,224 s each on 16 vCPUs (AMD EPYC, Intel Xeon)."]}